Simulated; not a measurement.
{"property": "formation energy and charge levels of a defect in a 2D semiconductor or insulator", "host": "monolayer PtSe₂ (1T)", "formula": "PtSe2", "defect": "Te on a site of Se beside Te on a site of Se in the same plane of atoms", "symbol": "Te_Se–Te_Se", "series": ["Atoms on a site of Se, beside another of the same in the same plane of atoms, in monolayer PtSe₂, with what is put in changing", "Monolayers with Te on the site of an anion beside Te on the site of an anion in the same plane of atoms, with the host changing"], "method": "Plane-wave PAW DFT in our DFT code, on a free-standing monolayer that repeats only in its plane, with no symmetry and no vibrations. r²SCAN+rVV10 made 60 rough relaxations in a cell of 36 sites at one k-point, from different sites, remade bonds, random moves and net spins, and from the lowest neutral shapes among 120 relaxations in a learned potential. The search had no starts from the learned potential PET-MAD. In 3,051 other cases its starts gave a neutral form over 0.1 eV (4% of a typical gap) below the other first starts' in 1.0%, and such a form of another defect in 2.4%. That test covered only neutral states. r²SCAN+rVV10 relaxed the lowest few at each charge in the main cell of 75 sites at Γ, and HSE06, which has no dispersion here, relaxed the lowest few of those, and each charge's shape at the next. r²SCAN+rVV10 also tried HSE06's lowest. rev-vdW-DF2 relaxed only r²SCAN+rVV10's lowest, or failing that HSE06's. Each of these three functionals has its own lattice, which is held. Forces were brought under 0.025 eV/Å. The charges from −2 to +2 were tried. The screened hybrid is a single point on HSE06's structure. It is r²SCAN with a share of exact exchange that follows the sheet's calculated screening, from 6% at short range to 100% at long range. Spin–orbit coupling is only in the values that name it, which are single points with any moment along the normal. Each listed charge's lowest state in the main cell was tested by our DFT code's search for lower electronic states. A charged cell is corrected to a lone defect by our own form of the dielectric-slab correction (after Komsa and others, Phys. Rev. X 4, 031044), with r²SCAN+rVV10's static polarisabilities and the far atoms' potentials. VASP 6.6.1 repeated r²SCAN+rVV10's structures as single points.", "lab_check_and_known_error": "This kind missed its lab check for levels, sites and ionisation energies, and passed it for the type of doping. The levels were measured by tunnelling in Mo and W dichalcogenides on substrates, while these sheets are free, and are themselves uncertain by 0.1 to 0.35 eV. With spin–orbit shifts added, HSE06's one-electron levels missed 21 measured depths by 0.30 eV on average (14% of the gap, against a mark of 10%), mostly by being shallower, and ordered 87% of clearly different pairs rightly. Its charge transition levels missed 12 by 0.29 eV (15%), the screened hybrid's by 0.27 (14%), and both ordered only 55% rightly. HSE06 had the measured type of doping in 24 of 26 cases, and the site, shape or spin in 10 of 14, some of them measured on thicker crystals, and two hosts' ionisation energies missed by 3% on average. Before doubtful measurements were set aside those were 25 of 29, 10 of 15 and, for three hosts, 6%. No formation energy was checked against a measurement. In r²SCAN+rVV10, and mostly in Mo and W dichalcogenides, a cell about twice as large moved formation energies and levels by 0.02 eV on average (under 1% of the mean energy or gap), though a shallow carrier's can move by 0.2. In that functional VASP repeated 49 formation energies to 0.02 eV on average (0.7% of their mean size), and 99 levels to under 0.01 eV (0.3% of the gap). In 59 cases from across this kind, a search with three times the starts found an HSE06 state that was over 0.1 eV lower (4% of a typical gap) at 10 of 195 charges, by up to 0.85 eV, though at none in a Mo or W dichalcogenide.", "definitions": "A defect counts as named while its guests stay near their sites and no other atom leaves its own by most of a bond. Other defects of the same atoms, such as swaps, weren't searched in full. Charge transition levels are thermodynamic, between the lowest shapes and spins found at each charge, and include the weakly screened energy of charging a sheet in vacuum. Of the band gaps, only the screened hybrid's and G₀W₀'s have that energy too, so a level just beyond another method's edge (a negative depth) can be inside a free sheet's gap. The screened hybrid's depths can be a few tenths of an eV too large, as its gap is mostly wider than G₀W₀'s and lacks spin–orbit coupling. A substrate or a dielectric would narrow the gap, and make donors and acceptors shallower. A carrier spreads over the cell if its mean weight on the outer half of the atoms is over 60% of that on all. A charge that is only such a carrier isn't counted, and a method that doesn't hold a charge has no value for its levels. A defect that is positive at mid-gap acts as a donor, and one that is negative as an acceptor, while a neutral one may still be a deep trap. There two charges are given where a level lies within 0.1 eV, and a neutral defect's spread carrier counts as given up. The screening length is 2π times the in-plane polarisability. One-electron levels are Kohn–Sham eigenvalues above that method's valence band, aligned by the far atoms with no charge correction. They're among the ten bands on either side of the last filled one, less those that spread over the cell. Without spin or spin–orbit coupling each holds two electrons. HSE06's solid reservoirs have r²SCAN+rVV10's cells, which are scaled to its own minimum unless they hold layers, chains or molecules. In a limit that is rich in one of the host's elements, the monolayer sets the other's, and no further compound is considered. A method in which the monolayer is unstable against its elements has no such limits. Heights count from the bent sheet, and nearest atoms are in Å from the defect's middle, with z along the normal. Moments are Hirshfeld's. A small v is a vacancy.", "notes": ["HSE06 suits metals poorly, so its formation energies that rest on metallic Pt are less sure, though the levels don't rest on that. In HSE06, r²SCAN+rVV10 and rev-vdW-DF2 that metal has a cohesion of about 4.9, 6.1 and 5.9 eV an atom.", "At the charge +2, HSE06 didn't hold a further hole at the defect.", "In HSE06 the level to the charge -2 lies well inside the conduction band, and isn't listed.", "In the screened hybrid the charge -1 is stable over less than 0.15 eV, which is within the method's error."], "host_values": {"lattice_constants_Å": {"HSE06": [3.692], "r²SCAN+rVV10": [3.684], "rev-vdW-DF2": [3.719]}, "bonds_in_HSE06_Å": {"Pt–Se": [2.5]}, "band_gap_eV": {"HSE06": 1.98, "screened hybrid": 2.47, "r²SCAN+rVV10": 1.57, "rev-vdW-DF2": 1.3, "r²SCAN+rVV10 with spin–orbit coupling": 1.4, "G₀W₀ from r²SCAN, on HSE06's structure": 2.35}, "valence_band_from_the_vacuum_eV": {"HSE06": -6.13, "screened hybrid": -6.44, "r²SCAN+rVV10": -5.95, "rev-vdW-DF2": -5.86, "r²SCAN+rVV10 with spin–orbit coupling": -5.75}, "static_screening_length_in_r²SCAN+rVV10_Å": 45.9, "formation_energy_eV_per_formula_unit": {"HSE06": -1.55, "r²SCAN+rVV10": -1.06, "rev-vdW-DF2": -0.88}}, "formation_energy_when_neutral_eV": {"from solid Te (P3_121) and solid Se (P3_121)": {"HSE06": 0.29, "r²SCAN+rVV10": 0.37, "rev-vdW-DF2": 0.32, "r²SCAN+rVV10 in VASP": 0.37}, "on the two limits": "They are lower bounds, since a guest's own compounds with the host's elements may form first, which can raise them by several eV.", "Pt-rich, with Te from solid Te (P3_121)": {"HSE06": -1.26, "r²SCAN+rVV10": -0.7, "rev-vdW-DF2": -0.55}, "Se-rich, with Te from solid Te (P3_121)": {"HSE06": 0.29, "r²SCAN+rVV10": 0.37, "rev-vdW-DF2": 0.32}}, "energy_to_part_it_into_its_two_neutral_defects_eV": {"HSE06": -0.01, "r²SCAN+rVV10": -0.01, "rev-vdW-DF2": -0.01}, "charge_with_the_Fermi_level_at_mid_gap": {"HSE06": "0", "screened hybrid": "0", "r²SCAN+rVV10": "0", "rev-vdW-DF2": "0"}, "charges_stable_within_the_gap": {"HSE06": [0], "screened hybrid": [1, 0, -1]}, "charge_transition_levels": [{"transition": "(+1/0)", "from_the_vacuum_eV": {"HSE06": -6.27, "screened hybrid": -6.25, "r²SCAN+rVV10": -6.15, "rev-vdW-DF2": -6.09, "r²SCAN+rVV10 in VASP": -6.16}, "above_the_valence_band_eV": {"HSE06": -0.14, "screened hybrid": 0.19, "r²SCAN+rVV10": -0.2, "rev-vdW-DF2": -0.22}, "below_the_conduction_band_eV": {"HSE06": 2.12, "screened hybrid": 2.28, "r²SCAN+rVV10": 1.78, "rev-vdW-DF2": 1.53}}, {"transition": "(0/-1)", "from_the_vacuum_eV": {"HSE06": -3.9, "screened hybrid": -3.99, "r²SCAN+rVV10": -4.05, "r²SCAN+rVV10 with spin–orbit coupling": -4.04, "r²SCAN+rVV10 in VASP": -4.06}, "above_the_valence_band_eV": {"HSE06": 2.23, "screened hybrid": 2.45, "r²SCAN+rVV10": 1.9, "r²SCAN+rVV10 with spin–orbit coupling": 1.71}, "below_the_conduction_band_eV": {"HSE06": -0.25, "screened hybrid": 0.02, "r²SCAN+rVV10": -0.33, "r²SCAN+rVV10 with spin–orbit coupling": -0.32}}], "agreement_of_the_methods": "HSE06, r²SCAN+rVV10 and rev-vdW-DF2 agree on the sign of the formation energy from the elements, and span 0.08 eV, or 22% of the largest. HSE06, screened hybrid, r²SCAN+rVV10 and rev-vdW-DF2 agree on its charge at mid-gap. From the vacuum, the 4 functionals' (+1/0) levels span 0.18 eV, or 9% of HSE06's gap. From the vacuum, the 3 functionals' (0/-1) levels span 0.15 eV, or 8% of HSE06's gap.", "states": [{"charge": 1, "method": "HSE06", "net_spin_μB": 1, "structure": "One Te lies 0.25 Å outwards from a site of Se, with 3 Pt at 2.64 Å. One Te lies 0.25 Å outwards from a site of Se, with 3 Pt at 2.64 Å. The two sites are 3.68 Å apart, in one plane of atoms. The Te and the other Te are 3.75 Å apart.", "largest_moments_μB": ["Te 0.07", "Te 0.07", "Se 0.07", "Se 0.07", "Se 0.06", "Se 0.06"], "Bader_charges_e": ["Te +0.37", "Te +0.37"], "one_electron_levels_in_the_gap_eV": {"HSE06": ["1.95: up, empty, 48% on Se, 37% on Pt, 15% on Te", "0.27: down, empty, 72% on Se, 14% on Pt, 14% on Te"]}, "charge_correction_eV": 0.74, "nearest_atoms": ["Te 0.94 -1.62 1.62", "Te -0.94 1.62 1.62", "Pt -0.97 -0.56 0.13", "Pt 2.80 -0.51 0.13", "Pt 0.96 2.68 0.13", "Pt 0.90 -3.77 0.08", "Pt -2.81 2.67 0.08", "Se 0.90 0.52 -1.13", "Se 2.74 -2.64 -1.19", "Se -0.92 3.69 -1.19", "Se -0.93 -2.68 -1.24", "Se -2.78 0.54 -1.24", "Se -2.79 4.81 1.36", "Se 2.77 -4.83 1.36", "Se -0.96 -4.84 1.33", "Se -4.67 1.59 1.33", "Se 4.67 -1.60 1.37", "Se 0.95 4.84 1.37", "Se -2.84 -1.64 1.36", "Se 2.85 1.64 1.40"]}, {"charge": 0, "method": "HSE06", "net_spin_μB": 0, "structure": "One Te lies 0.23 Å outwards and 0.05 Å sideways from a site of Se, with 3 Pt at 2.63 Å. One Te lies 0.22 Å outwards and 0.05 Å sideways from a site of Se, with 3 Pt at 2.62 (×2) and 2.64 Å. The two sites are 3.70 Å apart, in one plane of atoms. The Te and the other Te are 3.79 Å apart.", "Bader_charges_e": ["Te +0.33", "Te +0.33"], "one_electron_levels_in_the_gap_eV": {"HSE06": [], "r²SCAN+rVV10 with spin–orbit coupling": []}, "nearest_atoms": ["Te 0.95 -1.64 1.61", "Te -0.95 1.64 1.61", "Pt -0.96 -0.55 0.16", "Pt 2.81 -0.51 0.12", "Pt 0.96 2.69 0.12", "Pt 0.93 -3.78 0.08", "Pt -2.81 2.69 0.08", "Se 0.91 0.52 -1.12", "Se 2.75 -2.64 -1.19", "Se -0.91 3.71 -1.19", "Se -0.90 -2.67 -1.20", "Se -2.76 0.55 -1.20", "Se -2.80 4.84 1.35", "Se 2.80 -4.85 1.35", "Se -0.94 -4.85 1.34", "Se -4.67 1.61 1.34", "Se 0.95 4.85 1.36", "Se 4.68 -1.60 1.36", "Se -2.83 -1.64 1.39", "Se 2.84 1.64 1.39"]}, {"charge": -1, "method": "HSE06", "net_spin_μB": 1, "structure": "One Te lies 0.29 Å outwards and 0.07 Å sideways from a site of Se, with 3 Pt at 2.62 (×2) and 2.74 Å. One Te lies 0.24 Å outwards from a site of Se, with 3 Pt at 2.62 (×2) and 2.66 Å. The two sites are 3.70 Å apart, in one plane of atoms. The Te and the other Te are 3.65 Å apart.", "largest_moments_μB": ["Pt 0.20", "Te 0.14", "Se 0.10", "Pt 0.06"], "Bader_charges_e": ["Te +0.24", "Te +0.30"], "one_electron_levels_in_the_gap_eV": {"HSE06": ["0.22: up, filled, 70% on Se, 15% on Pt, 15% on Te", "1.63: up, filled, 46% on Se, 35% on Pt, 20% on Te", "0.29: down, filled, 66% on Se, 18% on Te, 16% on Pt"], "r²SCAN+rVV10 with spin–orbit coupling": ["0.17 (×2): filled", "1.31: filled"]}, "charge_correction_eV": 0.71, "nearest_atoms": ["Te 0.93 -1.57 1.67", "Te -0.93 1.57 1.61", "Pt -0.97 -0.60 0.14", "Pt 0.95 2.64 0.12", "Pt 2.80 -0.55 0.12", "Pt 0.92 -3.79 0.07", "Pt -2.81 2.66 0.08", "Se 0.90 0.48 -1.13", "Se 2.75 -2.67 -1.19", "Se -0.92 3.67 -1.19", "Se -0.91 -2.70 -1.22", "Se -2.78 0.52 -1.22", "Se 2.83 1.60 1.39", "Se 2.78 -4.88 1.33", "Se -0.94 -4.88 1.32", "Se -2.79 4.80 1.36", "Se -4.67 1.57 1.34", "Se 4.66 -1.64 1.36", "Se 0.94 4.81 1.36", "Se -2.83 -1.68 1.37"]}], "run_times": ["r²SCAN+rVV10 single point in our DFT code (36 atoms): 16 s on 4 vCPUs (AMD EPYC).", "r²SCAN+rVV10 rough relaxations of the search, up to eight in turn, in our DFT code, 14 runs (36 atoms): 30 to 655 s each on 4 vCPUs (AMD EPYC 9755).", "relaxations with a learned potential, and not DFT (36 atoms): 4 s on one shared H100.", "r²SCAN+rVV10 single point in our DFT code, 6 runs (75 atoms): 33 to 194 s each on 16 vCPUs (AMD EPYC, AMD EPYC 9755).", "r²SCAN+rVV10 relaxation in our DFT code, 9 runs (75 atoms): 97 to 512 s each on 16 vCPUs (AMD EPYC 9755, Intel Xeon 6975P-C).", "HSE06 single point in our DFT code (75 atoms): 15 s on one H200.", "HSE06 relaxation in our DFT code, 10 runs (75 atoms): 11 to 32 s each on one H100.", "HSE06 search for a lower electronic state in our DFT code, 4 runs (75 atoms): 27 to 36 s each on one H100.", "r²SCAN+rVV10 search for a lower electronic state in our DFT code, 4 runs (75 atoms): 331 to 801 s each on 16 vCPUs (AMD EPYC 9755).", "screened hybrid single point in our DFT code (75 atoms): 23 s on one H200.", "screened hybrid single point with a search for a lower electronic state in our DFT code, 4 runs (75 atoms): 38 to 94 s each on one H100.", "rev-vdW-DF2 single point in our DFT code (75 atoms): 21 s on 16 vCPUs (AMD EPYC).", "rev-vdW-DF2 relaxation with a search for a lower electronic state in our DFT code, 4 runs (75 atoms): 47 to 264 s each on 16 vCPUs (AMD EPYC 9755).", "r²SCAN+rVV10 spin–orbit single point in our DFT code (75 atoms): 12 s on one H100.", "r²SCAN+rVV10 spin–orbit single point with a search for a lower electronic state in our DFT code, 4 runs (75 atoms): 19 to 43 s each on one H100."]}